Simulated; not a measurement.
{"formula": "Sr2Mg(BO3)2", "space_group": "R-3m", "property": "electric field gradients and quadrupole couplings", "method": {"name": "r²SCAN", "program": "dft", "known_error": "In our tests on 74 crystals, 83 quadrupole couplings of various elements lay typically 10% from the measured ones, and within 25% four times in five, though small ones can be far off."}, "notes": ["The gradients are for atoms at rest. Vzz is the tensor's principal value of largest size. A coupling is the size of eQVzz/h, for the isotope's tabulated quadrupole moment Q (Stone, IAEA, INDC(NDS)-0833, 2021).", "The remaining notes are on the crystal's structure and ground state.", "The gap in r²SCAN is typically 20 to 30% too narrow, by our tests."], "caution": "The crystal's structure or ground state is in some doubt; see the notes after the results.", "structure": {"cell": {"a": 5.189, "c": 15.957}, "sites": [["Sr", "6c", 0, 0, 0.2207], ["Mg", "3a", 0, 0, 0], ["B", "6c", 0, 0, 0.4145], ["O", "18h", 0.1534, 0.8466, 0.5858]], "relaxed_in": "r²SCAN", "starting_structure": "a calculated one from the Open Quantum Materials Database"}, "values": {"sites": {"Sr": {"Vzz_1e21_V_per_m2": 9.32, "asymmetry": 0.0, "isotope": "87Sr", "quadrupole_coupling_size_MHz": 68.8, "highest_NQR_line_MHz": 11.5}, "Mg": {"Vzz_1e21_V_per_m2": -0.21, "asymmetry": 0.0, "isotope": "25Mg", "quadrupole_coupling_size_MHz": 1.02, "highest_NQR_line_MHz": 0.305}, "B": {"Vzz_1e21_V_per_m2": 2.74, "asymmetry": 0.0, "Vzz_axis": "along c", "isotope": "11B", "quadrupole_coupling_size_MHz": 2.69, "highest_NQR_line_MHz": 1.34}, "O": {"Vzz_1e21_V_per_m2": -5.94, "asymmetry": 0.67, "isotope": "17O", "quadrupole_coupling_size_MHz": 3.68, "highest_NQR_line_MHz": 1.03}}}, "ground_state": {"method": "r²SCAN", "program": "dft", "energy_above_hull_meV_per_atom": 14, "magnetic_order": "none"}, "notes_on_the_results": {"notes": ["By Löwdin's projections, B's p orbital along the axis of Vzz holds 0.55 electrons, and the two across it 0.65 each on average. These counts move charge from anions to cations, so they compare only between sites with like neighbours, and to about 0.03 electron. In our tests an imbalance of under 0.2 electron followed the gradient poorly.", "The remaining notes are on the crystal's structure and ground state.", "The crystal lies 14 meV per atom above another structure of this formula, a measured one (COD 2215221) in space group C2/m."]}, "run_times": {"this_property": ["r²SCAN single point with electric field gradients (11 atoms, 7×7×7 k-mesh): 6 s on 4 vCPUs (AMD EPYC).", "r²SCAN single point (11 atoms, 7×7×7 k-mesh): 7 s on 4 vCPUs (AMD EPYC).", "Together these used 52 vCPU-seconds."]}}